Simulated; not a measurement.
{"formula": "SrFe2Cl8", "space_group": "C2/c", "property": "relaxed structure and formation energy", "method": {"name": "r²SCAN+U+rVV10 (U = 2.5 eV on Fe)", "program": "dft", "known_error": "On oxides and halides with a U in our tests, it missed measured formation enthalpies by 0.03 eV per atom and volumes by 2% on average. Its competing phases and elements may have used any of our builds. Put on one zero, their energies agreed within 0.13 meV per atom in nine of ten, but about one magnetic run in fifty ended in another state."}, "notes": ["A learned potential took the relaxation's first steps, and DFT finished it. No distortion of lower symmetry was looked for, except any that an order of spins or orbitals brings, so the crystal may be unstable against one.", "The hull is built from a list of measured and predicted phases of these elements, in the same method. Most of those were relaxed by a learned potential and then loosely by DFT, which in a few left the potential's cell as it was.", "The energies of the metals with a U, and of O₂, F₂ and Cl₂, each have a shift that is fitted to measured formation enthalpies.", "A label such as Cl1 counts that element's sites, in the structure's order.", "Its gap is called direct or indirect in the zone of the magnetic cell, which is twice as large as the crystal's primitive cell and folds its bands.", "In our tests on five chlorides and bromides, the gap in r²SCAN with a U was up to 1.5 eV too narrow.", "r²SCAN+U+rVV10 can choose the wrong magnetic order, or give one to a crystal that really has none."], "caution": "Some of these results are doubtful; see the notes after them.", "structure": {"cell": {"a": 16.172, "b": 9.243, "c": 10.84, "beta": 131.02}, "sites": [["Sr", "4e", 0, 0.0358, 0.25], ["Fe", "8f", 0.0975, 0.2684, 0.0548], ["Cl", "8f", 0.0707, 0.1661, 0.6123], ["Cl", "8f", 0.1078, 0.4824, -0.011], ["Cl", "8f", 0.1485, 0.2543, 0.3012], ["Cl", "8f", 0.194, 0.1087, 1.0403]], "relaxed_in": "r²SCAN+U+rVV10 (U = 2.5 eV on Fe)", "before_relaxation": {"source": "a calculated one from the Alexandria database", "space_group": "C2/c", "cell": {"a": 18.233, "b": 10.094, "c": 10.096, "beta": 122.39}, "sites": [["Sr", "4e", 0, 0.0314, 0.25], ["Fe", "8f", 0.098, 0.2488, 0.0646], ["Cl", "8f", 0.0408, 0.1692, 0.5674], ["Cl", "8f", 0.109, 0.4484, 0.0055], ["Cl", "8f", 0.1387, 0.2231, 0.3137], ["Cl", "8f", 0.1647, 0.105, 0.997]]}}, "values": {"formation_energy_eV_per_atom": -1.489, "energy_above_hull_meV_per_atom": 56, "band_gap_eV": 2.71, "gap_is_direct": true, "least_direct_gap_eV": 2.71, "density_g_per_cm3": 2.62, "volume_Å3_per_atom": 27.78, "magnetic_order": "antiferromagnetic", "kind_of_order_is_decided_in_this_method": true, "net_moment_μB_per_formula_unit": 0.0, "dimensions_of_bonding": 1, "is_polar": false, "nearest_neighbours_Å": {"Fe–Cl": 2.15, "Sr–Cl": 2.9}, "neighbours": {"Sr": "8 Cl (6 at 2.90 to 3.04 and 2 at 3.51 Å)", "Fe": "4 Cl at 2.15 to 2.26 Å [FeCl₄ tetrahedron, angles 101 to 116°]", "Cl1": "1 Fe at 2.26 Å and 2 Sr at 3.04 and 3.51 Å", "Cl2": "1 Fe at 2.15 Å", "Cl3": "1 Fe at 2.22 Å and 1 Sr at 2.90 Å", "Cl4": "1 Fe at 2.23 Å and 1 Sr at 2.93 Å"}, "shortest_distances_of_other_pairs_Å": {"Sr–Fe": 3.8}, "lowest_mixture_of_other_formulas": [{"formula": "FeCl3", "space_group": "R-3", "share_of_atoms": 0.727, "formation_energy_eV_per_atom": -1.054, "structure_is_from": "the Materials Project"}, {"formula": "SrCl2", "space_group": "Pnma", "share_of_atoms": 0.273, "formation_energy_eV_per_atom": -2.857, "structure_is_by_analogy": true}], "energy_above_that_mixture_meV_per_atom": 56}, "notes_on_the_results": {"notes": ["The crystal's relaxation moved far from the starting structure.", "Through its 8 Cl, Sr shares edges with 2 Sr and 4 Fe. Through its 4 Cl, Fe shares edges with 2 Sr.", "The strongest bonds, judged by their lengths, form chains, and the shortest contact between those is Cl–Cl at 3.28 Å.", "The formation energy is relative to fcc Sr (ferromagnetic in r²SCAN+rVV10, unlike the real metal; the moments lower that metal by about 8 meV per Sr atom), Fe's fitted energy and Cl₂'s fitted energy.", "Another structure of this formula, one built by analogy with a form of SrAl₂Cl₈, in space group I4_1/acd, lies 5 meV per atom below the crystal. That structure has a formation energy of −1.495 eV per atom and 30.3 Å³ per atom, and is listed with 44 atoms in its primitive cell. On its own mesh of k-points, that structure's gap is 2.9 eV in r²SCAN+U+rVV10 (a full calculation may find another magnetic order, and a gap that differs by about 1 eV).", "The SrCl₂ in the mixture lies 9 meV per atom below a measured form, which is in space group Fm-3m (COD 1541509).", "Occupations of the d shells' natural orbitals, out of 1 for each spin, with U = 2.5 eV on Fe: Fe, majority 1.00 × 4, 0.99 and minority 0.26, 0.25, 0.24, 0.12, 0.11."]}, "run_times": {"relaxation_and_ground_state": ["The learned potential PET-OMat, first guess at the structure, which DFT may not use (22 atoms): 10 s on 4 vCPUs (AMD EPYC).", "r²SCAN+U+rVV10 single point, 9 runs: from 16 s (22 atoms, 16 k-points, spin-polarised, light settings) to 47 s (44 atoms, 8 k-points, spin-polarised, light settings) on 4 vCPUs, summing to 4.0 min.", "r²SCAN+U+rVV10 single point, 11 runs (spin-polarised, light settings): from 9 s (22 atoms, 36 k-points) to 39 s (22 atoms, 48 k-points) on 16 vCPUs, summing to 3.5 min.", "r²SCAN+U+rVV10 relaxation, 3 runs (spin-polarised): from 30 s (22 atoms, 72 k-points, 2 steps) to 54 s (44 atoms, 36 k-points, 4 steps) on 16 vCPUs (AMD EPYC), summing to 2.0 min.", "r²SCAN+U+rVV10 relaxation (22 atoms, 16 k-points, spin-polarised, 2 steps): 43 s on 4 vCPUs (Intel Xeon 6975P-C).", "r²SCAN+U+rVV10 single point with band energies, 2 runs (44 atoms, 36 k-points, spin-polarised): 52 s (bands at 22 k-points) and 71 s (bands at 35 k-points) on 16 vCPUs (AMD EPYC).", "Together these used 2.3 vCPU-hours."]}}